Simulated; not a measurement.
{"formula": "Cu2AgZn3", "space_group": "P4/mmm", "property": "electric field gradients and quadrupole couplings", "method": {"name": "r²SCAN", "program": "dft", "known_error": "In our tests on 74 crystals, 83 quadrupole couplings of various elements lay typically 10% from the measured ones, and within 25% four times in five, though small ones can be far off."}, "notes": ["The gradients are for atoms at rest. Vzz is the tensor's principal value of largest size. A coupling is the size of eQVzz/h, for the isotope's tabulated quadrupole moment Q (Stone, IAEA, INDC(NDS)-0833, 2021). A site's number counts its element's sites in the structure's order."], "caution": "Some of these results are doubtful; see the notes after them.", "structure": {"cell": {"a": 2.941, "c": 9.336}, "sites": [["Cu", "2g", 0, 0, 0.3464], ["Ag", "1a", 0, 0, 0], ["Zn", "1d", 0.5, 0.5, 0.5], ["Zn", "2h", 0.5, 0.5, 0.1923]], "relaxed_in": "r²SCAN", "starting_structure": "a calculated one from the Alexandria database"}, "values": {"sites": {"Cu": {"Vzz_1e21_V_per_m2": 0.39, "asymmetry": 0.0, "Vzz_axis": "along c", "isotope": "63Cu", "quadrupole_coupling_size_MHz": 2.05, "highest_NQR_line_MHz": 1.03}, "Ag": {"Vzz_1e21_V_per_m2": 1.11, "asymmetry": 0.0}, "Zn1": {"Vzz_1e21_V_per_m2": 0.26, "asymmetry": 0.0, "isotope": "67Zn", "quadrupole_coupling_size_MHz": 0.762, "highest_NQR_line_MHz": 0.229}, "Zn2": {"Vzz_1e21_V_per_m2": 0.06, "asymmetry": 0.0, "isotope": "67Zn", "quadrupole_coupling_size_MHz": 0.175, "highest_NQR_line_MHz": 0.053}}}, "ground_state": {"method": "r²SCAN", "program": "dft", "energy_above_hull_meV_per_atom": 22, "magnetic_order": "none"}, "notes_on_the_results": {"notes": ["At Cu, a coarser mesh of k-points changes the gradient by 7%.", "By Löwdin's projections, Cu's d orbitals hold 9.83 electrons, and dxy + dx²−y² − (dxz + dyz)/2 − dz² is 0.00, with z along the axis of Vzz. These counts move charge from anions to cations, so they compare only between sites with like neighbours, and to about 0.03 electron. A positive imbalance makes Vzz more positive, but uneven p orbitals, which aren't counted, often outweigh it.", "At Ag, Zn1 and Zn2, a coarser mesh of k-points may change the gradient by up to a quarter, or by 0.04 × 10²¹ V/m² where it is small."]}, "run_times": {"this_property": ["r²SCAN single point with electric field gradients (6 atoms, 4,704 k-points): 13 s on 16 vCPUs (AMD EPYC).", "r²SCAN single point with electric field gradients (6 atoms, 2,250 k-points): 27 s on 4 vCPUs (AMD EPYC).", "r²SCAN single point (6 atoms, 1,152 k-points): 23 s on 4 vCPUs (AMD EPYC).", "Together these used 6.8 vCPU-minutes."]}}